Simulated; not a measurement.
{"formula": "C16H40CuN14", "space_group": "I4/m", "property": "orbital make-up of the electronic states", "method": {"name": "r²SCAN+rVV10, with Löwdin's projections of the states", "program": "our DFT code", "known_error": "In our tests on 61 crystals, our DFT code and VASP agreed within 0.05 eV on a centre and 1 point on a share nine times in ten, but another choice of orbitals often changes a share by 10 to 60% of itself, and typically moves a centre by 0.1 eV, or by 0.3 for an early metal's d and 0.7 for a metal's p."}, "notes": ["Our DFT code projects the states on free atoms' orbitals, made orthogonal by Löwdin's method, and our own script averages over energy, so counts and shares are approximate.", "A shell's centre is the mean energy of the middle 80% of its filled states, over all its element's atoms, and its marks are the means around their 10% and 90% points. Its count includes its share of the bonds, so a formally empty shell has one too.", "Energies are from the valence-band top, and states are counted down to −12 eV. A shell may have gaps between its marks, so its centre is a mean and needn't be a level. Weight in a distant band can pull a mark far out, and the centre too.", "The shares of the highest filled and the lowest empty state are means over any states that are degenerate with them. Those within 0.3 eV can differ, since a flatter band nearby can outweigh that state.", "The rest of the states lies in shells that aren't named, such as most elements' outer s, or in no orbital, as between the atoms. Most metals' empty p shells aren't projected on, so their neighbours' counts and shares take in part of that weight.", "The remaining notes are on the crystal's structure and ground state.", "r²SCAN makes azides too stable beside N₂. So an azide can seem stable though the real one would release energy by giving off N₂.", "Without a U, the gap in r²SCAN+rVV10 of a compound with moments on an open d shell can be several times too narrow.", "r²SCAN+rVV10 can choose the wrong magnetic order, or give one to a crystal that really has none."], "caution": "Some of these results are doubtful; see the notes after them.", "structure": {"cell": {"a": 10.243, "c": 11.731}, "sites": [["Cu", "2a", 0, 0, 0], ["C", "16i", 0.031, 0.3862, 0.328], ["C", "16i", 0.0622, 0.2593, 0.2683], ["N", "4d", 0, 0.5, 0.25], ["N", "8h", 0.0703, 0.8209, 0], ["N", "8h", 0.1845, 0.7979, 0], ["N", "8h", 0.2307, 0.294, 0], ["H", "16i", 0.019, 0.778, 0.2179], ["H", "16i", 0.0536, 0.6253, 0.3835], ["H", "16i", 0.0849, 0.1879, 0.3344], ["H", "16i", 0.081, 0.6126, 0.1196], ["H", "16i", 0.1471, 0.2674, 0.2126]], "relaxed_in": "r²SCAN+rVV10", "starting_structure": "a measured one from the Crystallography Open Database"}, "values": {"filled_shells": {"Cu 3d": {"electrons_per_atom": 9.4, "centre_eV": -2.52, "lower_mark_eV": -4.6, "upper_mark_eV": -1.2}, "C 2p": {"electrons_per_atom": 3.1, "centre_eV": -5.81, "lower_mark_eV": -9.0, "upper_mark_eV": -4.1}, "N 2p": {"electrons_per_atom": 3.2, "centre_eV": -5.25, "lower_mark_eV": -8.5, "upper_mark_eV": -1.0}, "H 1s": {"electrons_per_atom": 0.7, "centre_eV": -6.03, "lower_mark_eV": -10.6, "upper_mark_eV": -4.1}}, "shares_within_0.3_eV_of_the_valence_band_top_percent": {"N 2p": 72, "Cu 3d": 22, "C 2p": 1, "the rest": 5}, "shares_within_0.3_eV_of_the_conduction_band_bottom_percent": {"N 2p": 49, "Cu 3d": 43, "C 2p": 1, "the rest": 7}, "shares_of_the_highest_filled_state_percent": {"N 2p": 72, "Cu 3d": 22, "C 2p": 1, "the rest": 5}, "shares_of_the_lowest_empty_state_percent": {"N 2p": 49, "Cu 3d": 43, "the rest": 7}, "other_spins_edge_below_the_valence_band_top_eV": 0.62, "other_spins_edge_above_the_conduction_band_bottom_eV": 2.66, "top_and_bottom_have_opposite_spins": true}, "ground_state": {"method": "r²SCAN+rVV10", "program": "our DFT code", "energy_above_hull_meV_per_atom": 238, "magnetic_order": "ferromagnetic", "kind_of_order_is_decided_in_this_method": false}, "notes_on_the_results": {"notes": ["What a shell has below the lowest energy that is counted, as in the 2s bands of N, O and F, is left out, so its count can be short. That limit may run through a band here, so the marks and centres of H 1s may depend on it.", "The remaining notes are on the crystal's structure and ground state.", "Its volume ends 7% smaller than in the measured structure from which it began. The calculation leaves out thermal and zero-point expansion.", "The magnetic order is undecided, since the lowest states are too close to rank with confidence. The spins lie 9.3 Å or more apart and hardly couple, so they would be paramagnetic at all but the lowest temperatures."]}, "run_times": {"this_property": ["Our DFT code, r²SCAN+rVV10 single point with density of states (71 atoms, 4×4×4 k-mesh, 8×8×8 k-mesh for the density of states, spin-polarised): 2.7 min on 16 vCPUs (AMD EPYC)."]}}